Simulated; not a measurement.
{"formula": "VCu3Au12", "space_group": "P4/mmm", "property": "orbital make-up of the electronic states", "method": {"name": "r²SCAN, with Löwdin's projections of the states", "program": "our DFT code", "known_error": "In our tests on 61 crystals, our DFT code and VASP agreed within 0.05 eV on a centre and 1 point on a share nine times in ten, but another choice of orbitals often changes a share by 10 to 60% of itself, and typically moves a centre by 0.1 eV, or by 0.3 for an early metal's d and 0.7 for a metal's p."}, "notes": ["Our DFT code projects the states on free atoms' orbitals, made orthogonal by Löwdin's method, and our own script averages over energy, so counts and shares are approximate.", "A shell's centre is the mean energy of the middle 80% of its filled states, over all its element's atoms, and its marks are the means around their 10% and 90% points. Its count includes its share of the bonds, so a formally empty shell has one too.", "Energies are from the Fermi level, and states are counted down to −12 eV, or −17 for V 3d. A shell may have gaps between its marks, so its centre is a mean and needn't be a level. Weight in a distant band can pull a mark far out, and the centre too.", "Densities of states are of both spins, and are converged to about 5%, except beside narrow peaks and in dips. Those at the Fermi level are averaged over about 0.1 eV, so beside a steep edge they take in its tail.", "These states are calculated without spin–orbit coupling, which would split Au 5d.", "The remaining notes are on the crystal's structure and ground state.", "r²SCAN can give a metal moments that are too large, or that the real one lacks, and can choose the wrong order."], "caution": "Some of these results are doubtful; see the notes after them.", "values": {"filled_shells": {"V 3d": {"electrons_per_atom": 3.8, "centre_eV": -1.38, "lower_mark_eV": -5.2, "upper_mark_eV": -0.2}, "Cu 3d": {"electrons_per_atom": 9.8, "centre_eV": -2.28, "lower_mark_eV": -4.0, "upper_mark_eV": -1.7}, "Au 5d": {"electrons_per_atom": 9.7, "centre_eV": -4.64, "lower_mark_eV": -6.5, "upper_mark_eV": -2.4}}, "states_at_the_fermi_level_per_eV_per_atom": 0.43, "mean_states_per_eV_per_atom_in_ranges_from_the_fermi_level": {"−1.5 to 0 eV": 0.41, "−0.3 to 0 eV": 0.52, "0 to 0.3 eV": 0.34, "0 to 1.5 eV": 0.33}, "shares_at_the_fermi_level_percent": {"V 3d": 31, "Au 5d": 23, "Cu 3d": 2, "the rest": 44}, "states_at_the_fermi_level_per_eV_per_atom_of_its_element": {"V 3d": 2.1, "Cu 3d": 0.052, "Au 5d": 0.13}}, "structure": {"cell": {"a": 4.044, "c": 16.008}, "sites": [["V", "1a", 0, 0, 0], ["Cu", "1b", 0, 0, 0.5], ["Cu", "2g", 0, 0, 0.2539], ["Au", "1c", 0.5, 0.5, 0], ["Au", "1d", 0.5, 0.5, 0.5], ["Au", "2h", 0.5, 0.5, 0.2524], ["Au", "4i", 0, 0.5, 0.1278], ["Au", "4i", 0, 0.5, 0.3763]], "relaxed_in": "r²SCAN", "starting_structure": "a calculated one from the Alexandria database"}, "ground_state": {"method": "r²SCAN", "program": "our DFT code", "energy_above_hull_meV_per_atom": 42, "magnetic_order": "antiferromagnetic"}, "notes_on_the_results": {"notes": ["Within 1.5 eV of the Fermi level the density of states, per eV and atom and averaged over about 0.1 eV, is highest (0.57) at −0.20 eV. Within 1.5 eV of the Fermi level it is lowest (0.28) at −0.85 eV.", "The rest of the states lies in shells that aren't named, such as most elements' outer s, or in no orbital, as between the atoms. At the Fermi level it is so large that the named shells are a poor description. Most metals' empty p shells aren't projected on, so their neighbours' counts and shares take in part of that weight."]}, "run_times": {"this_property": ["Our DFT code, r²SCAN single point with density of states (32 atoms, 7×7×7 k-mesh, 12×12×12 k-mesh for the density of states, spin-polarised): 14 min on 16 vCPUs (Intel Xeon)."]}}